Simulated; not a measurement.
{"property": "binding energies and charge levels of a defect pair", "host": "monoclinic HfO₂", "formula": "HfO2", "space_group": "P2_1/c", "defect": "Lu on a site of Hf next to Mg on a site of Hf", "symbol": "Lu_Hf–Mg_Hf", "method": "The defects' values and the gaps are calculated by DFT, and not measured. The main ones are the hybrid HSE06's, with PBE0's and r²SCAN's beside them where those were obtained. The program is the DFT code, a plane-wave PAW code, at 420 eV, with one mean-value k-point in each supercell. In every functional the cell is held at r²SCAN's lattice, and the host's sites and the distances between them are r²SCAN's. At each charge r²SCAN relaxed many starts in the small cell (sites, bonds made or broken, spins and random moves), and the best of those in the main cell. HSE06 then relaxed the best few at the charges that might be stable, with further starts where a carrier might settle on one atom. PBE0, whose gap is wider, relaxed HSE06's lowest states again. Charged cells have Kumagai and Oba's correction (Phys. Rev. B 89, 195205), by our own code, with the static permittivity. Band edges are the perfect crystal's in the same functional, a hybrid's from a coarse mesh plus r²SCAN's change to a fine one, and they aren't shifted to the measured gap. As a check of the size, r²SCAN's lowest structures were relaxed again in the large cell. There is no spin–orbit coupling, dispersion term or vibrational energy. Each run's spin is collinear and fixed. Open shells with no net spin were tried only on dangling bonds in a covalent crystal, or where some moments had turned over by themselves. Holes on separate anions were mostly tried only with parallel spins, so their net spin is undecided.", "known_error": "Against 60 measured levels of pairs, most of them in Si and none a deep one in an oxide, this method's HSE06 missed by 0.09 eV on average and by at most 0.42, so close levels or spins may be in the wrong order, and 14 of the 60 came out metastable or at or beyond a band's edge. Against 18 measured binding energies HSE06 missed by 0.21 eV on average and by at most 0.74, nearly always binding too strongly. Other functionals' values weren't checked against measurements. Levels in wide-gap oxides and nitrides are probably less sure, since they move with the share of exact exchange. The large cell moved about 95% of r²SCAN's levels and bindings by 0.09 eV or less, though it tends to move a layered host's further. Searching 61 defects again, with three times the random moves, found a lower state in HSE06 for 5 of them, by 0.2 to 0.5 eV, and at 7 of 183 stable charges.", "definitions": "The two parts are nearest neighbours of their kinds of site, and an interstitial lies beside its partner or on an atom beside it. A binding energy is the separate parts' energy less the pair's, so it's positive where they attract. At a fixed charge the parts share it in the cheapest way that their counted states allow, which may leave a hole (h⁺) or an electron (e⁻) to the crystal. At a given Fermi level each has its own stable charge, and electrons come and go at that level. A neutral defect is the lowest of its neutral state and its charged ones with their carriers given to the crystal, at the band's edge or self-trapped. Each charge has the lowest sites, shape and spin that were found for it, so a level may join states on unlike sites. Levels are thermodynamic. Stable charges, structures and unlabelled values are HSE06's. A level at or just beyond an edge is of a localised state, and may lie inside the real gap, above all where HSE06's is too narrow. Another functional's values are for the same charges, from its own valence band, and may lie outside its own gap. They're left out where no such state was obtained in it, or its lowest isn't counted. A state isn't counted if a carrier has over 30% of its weight spread on the far half of the atoms, so shallow, hydrogen-like levels are missing, and such a donor or acceptor shows as charged across the gap. Nor is one in which the host breaks down at an extreme charge, by joining its anions with more holes than the parts bring or by further atoms leaving their sites, though most that have a milder charge's shape do count, as do most pairs with v_O at +2. Such states weren't searched in full. A state's energy is its cell's less the perfect cell's, with its electrons exchanged at the valence band's top and no reservoir for its atoms. Its nearest atoms are in Å from its middle. An atom's moment is the spin in its share of the cell, which can be a neighbour's dangling bond's. A small v is a vacancy.", "notes_with_values_in_HSE06_unless_they_name_another_method": ["Some of these results are doubtful; see the notes after them."], "band_gap_eV": {"HSE06": 5.69, "PBE0": 6.45, "r2SCAN": 4.59}, "binding_energies": {"at_fixed_charge": [{"reaction": "Lu_Hf(+1) + Mg_Hf(+1) → Lu_Hf–Mg_Hf(+2)", "doubt": "Undecided, since in HSE06 it would move by -0.8 eV with the rearranged states that aren't counted.", "binding_eV": {"HSE06": 0.57, "PBE0": 0.56}}, {"reaction": "Lu_Hf(0) + Mg_Hf(+1) → Lu_Hf–Mg_Hf(+1)", "doubt": "Undecided, since in HSE06 it would move by +0.4 eV with the rearranged states that aren't counted.", "binding_eV": {"HSE06": 0.58, "PBE0": 0.58}}, {"reaction": "Lu_Hf(-1) + Mg_Hf(+1) → Lu_Hf–Mg_Hf(0)", "binding_eV": {"HSE06": 0.71, "PBE0": 0.71}}, {"reaction": "Lu_Hf(-1) + Mg_Hf(0) → Lu_Hf–Mg_Hf(-1)", "binding_eV": {"HSE06": 0.29, "PBE0": 0.3, "r2SCAN": 0.32, "r2SCAN_in_the_large_cell": 0.32}}, {"reaction": "Lu_Hf(-1) + Mg_Hf(-2) → Lu_Hf–Mg_Hf(-3)", "binding_eV": {"HSE06": -0.32, "PBE0": -0.32, "r2SCAN": -0.31, "r2SCAN_in_the_large_cell": -0.33}}], "by_fermi_level_in_HSE06": [{"fermi_level": "the host's own trapped hole's", "reaction": "Lu_Hf(+1) + Mg_Hf(+2) + e⁻ → Lu_Hf–Mg_Hf(+2)", "doubt": "Undecided, since in HSE06 it would move by -0.8 eV with the rearranged states that aren't counted.", "binding_eV": {"HSE06": 0.51}}, {"fermi_level": "mid-gap", "reaction": "Lu_Hf(-1) + Mg_Hf(-2) → Lu_Hf–Mg_Hf(-3)", "binding_eV": {"HSE06": -0.32}}, {"fermi_level": "the conduction band's bottom", "reaction": "Lu_Hf(-1) + Mg_Hf(-2) → Lu_Hf–Mg_Hf(-3)", "binding_eV": {"HSE06": -0.32}}], "between_neutral_defects_in_HSE06": {"binding_eV": {"HSE06": 0.83}, "with_their_carriers_in_the_crystal": []}, "further_apart_in_r2SCAN": {"charge": -3, "about": "Some pairings beyond nearest neighbours, on the nearest pair's kinds of site, each relaxed once at its spin, with no search. A negative energy means that it's bound more strongly.", "pairings": [{"sites_apart_Å": 4.54, "energy_above_the_nearest_pair_eV": {"r2SCAN": -0.07}}]}}, "stable_charges_in_HSE06": [2, 1, 0, -1, -3], "charge_transition_levels": [{"transition": "(+2/+1)", "above_valence_band_eV": {"HSE06": 0.22, "PBE0": 0.6}, "below_conduction_band_in_HSE06_eV": 5.46}, {"transition": "(+1/0)", "above_valence_band_eV": {"HSE06": 0.35, "PBE0": 0.73}, "below_conduction_band_in_HSE06_eV": 5.34}, {"transition": "(0/-1)", "above_valence_band_eV": {"HSE06": 1.03, "PBE0": 1.4, "r2SCAN": 0.36, "r2SCAN_in_the_large_cell": 0.37}, "below_conduction_band_in_HSE06_eV": 4.66}, {"transition": "(-1/-3)", "above_valence_band_eV": {"HSE06": 1.63, "PBE0": 2.01, "r2SCAN": 0.79, "r2SCAN_in_the_large_cell": 0.8}, "below_conduction_band_in_HSE06_eV": 4.06}], "levels_of_metastable_charges_between": [{"transition": "(-1/-2)", "above_valence_band_eV": {"HSE06": 1.85, "r2SCAN": 0.88}, "below_conduction_band_in_HSE06_eV": 3.84}, {"transition": "(-2/-3)", "above_valence_band_eV": {"HSE06": 1.4, "r2SCAN": 0.7}, "below_conduction_band_in_HSE06_eV": 4.29}], "parts_alone": {"Lu_Hf": {"stable_charges_in_HSE06": [1, 0, -1], "charge_transition_levels": [{"transition": "(+1/0)", "above_valence_band_eV": {"HSE06": 0.24, "PBE0": 0.62}, "below_conduction_band_in_HSE06_eV": 5.45}, {"transition": "(0/-1)", "above_valence_band_eV": {"HSE06": 0.49, "PBE0": 0.87}, "below_conduction_band_in_HSE06_eV": 5.2}]}, "Mg_Hf": {"stable_charges_in_HSE06": [2, 1, 0, -2], "charge_transition_levels": [{"transition": "(+2/+1)", "above_valence_band_eV": {"HSE06": 0.16, "PBE0": 0.54}, "below_conduction_band_in_HSE06_eV": 5.53}, {"transition": "(+1/0)", "above_valence_band_eV": {"HSE06": 0.61, "PBE0": 0.99}, "below_conduction_band_in_HSE06_eV": 5.08}, {"transition": "(0/-2)", "above_valence_band_eV": {"HSE06": 1.32, "PBE0": 1.7, "r2SCAN": 0.48, "r2SCAN_in_the_large_cell": 0.48}, "below_conduction_band_in_HSE06_eV": 4.37}], "levels_of_metastable_charges_between": [{"transition": "(0/-1)", "above_valence_band_eV": {"HSE06": 1.61, "PBE0": 1.99, "r2SCAN": 0.58, "r2SCAN_in_the_large_cell": 0.6}, "below_conduction_band_in_HSE06_eV": 4.08}, {"transition": "(-1/-2)", "above_valence_band_eV": {"HSE06": 1.03, "PBE0": 1.42, "r2SCAN": 0.37, "r2SCAN_in_the_large_cell": 0.36}, "below_conduction_band_in_HSE06_eV": 4.66}]}}, "states": [{"method": "HSE06", "charge": 2, "stable_for_fermi_levels_eV": [0.0, 0.22], "net_spin_μB": 3, "structure": "One Lu lies on a 7-fold site of Hf, with 6 O at 2.11 to 2.27 Å. One Mg lies 0.41 Å from a 7-fold site of Hf, with 7 O at 1.98 to 2.52 Å. Those two atoms are 3.63 Å apart. Of the host's other atoms, these have drawn together: O–O from 2.79 to 1.32 Å. Its largest moments, in μB, are 0.86 on O, 0.82 on O, 0.45 on O and 0.42 on O.", "energy_eV": {"HSE06": 14796.389}, "of_which_Kumagai_Oba_correction_eV": -0.113, "nearest_atoms": ["Lu 0.33 -1.24 -1.29", "Mg -0.33 1.24 1.29", "O -0.69 2.60 -0.10", "O -1.11 2.64 2.56", "O -1.10 0.03 -0.21", "O -0.27 -2.65 -2.73", "O -1.50 -0.07 2.46", "O 2.26 -2.06 -0.85", "O 1.60 2.12 1.74", "O -0.67 -2.71 -0.01", "O 1.66 0.48 -1.80", "O 1.13 -0.47 1.58", "O -0.65 -0.03 -2.94", "O 1.12 -0.12 2.85"], "next_state_found": {"method": "HSE06", "higher_by_eV": {"HSE06": 0.03}, "net_spin_μB": 3, "structure": "One Lu lies on a 7-fold site of Hf, with 6 O at 2.13 to 2.26 Å. One Mg lies 0.42 Å from a 7-fold site of Hf, with 7 O at 1.98 to 2.53 Å. Those two atoms are 3.58 Å apart. Of the host's other atoms, these have drawn together: O–O from 2.79 to 1.31 Å. Its largest moments, in μB, are 0.86 on O, 0.74 on O, 0.45 on O, 0.42 on O and 0.21 on O."}}, {"method": "HSE06", "charge": 1, "stable_for_fermi_levels_eV": [0.22, 0.35], "net_spin_μB": 2, "structure": "One Lu lies on a 7-fold site of Hf, with 6 O at 2.13 to 2.27 Å. One Mg lies 0.41 Å from a 7-fold site of Hf, with 7 O at 1.98 to 2.53 Å. Those two atoms are 3.63 Å apart. Of the host's other atoms, these have drawn together: O–O from 2.79 to 1.32 Å. Its largest moments, in μB, are 0.86 on O, 0.44 on O and 0.43 on O.", "energy_eV": {"HSE06": 14796.611}, "of_which_Kumagai_Oba_correction_eV": -0.139, "nearest_atoms": ["Lu 0.36 -1.21 -1.31", "Mg -0.36 1.21 1.31", "O -0.73 2.57 -0.08", "O -1.14 2.61 2.58", "O -1.12 -0.01 -0.19", "O -1.53 -0.10 2.48", "O -0.29 -2.67 -2.71", "O 1.61 0.42 -1.92", "O 2.21 -2.19 -0.78", "O 1.57 2.09 1.75", "O 1.09 -0.51 1.61", "O -0.75 -0.06 -2.93", "O -0.69 -2.74 0.00", "O 1.08 -0.15 2.87"], "next_state_found": {"method": "HSE06", "higher_by_eV": {"HSE06": 0.12}, "net_spin_μB": 2, "structure": "One Lu lies on a 7-fold site of Hf, with 6 O at 2.11 to 2.26 Å. One Mg lies 0.34 Å from a 7-fold site of Hf, with 7 O at 1.98 to 2.48 Å. Those two atoms are 3.68 Å apart. Of the host's other atoms, these have drawn together: O–O from 2.79 to 1.31 Å. Its largest moments, in μB, are 0.80 on O, 0.44 on O and 0.41 on O."}}, {"method": "HSE06", "charge": 0, "stable_for_fermi_levels_eV": [0.35, 1.03], "net_spin_μB": 1, "structure": "One O lies between the sites, with 1 O at 1.31 Å, 1 Mg at 2.25 Å, 1 Lu at 2.39 Å and 1 Hf at 2.84 Å. One Mg lies 0.34 Å from a 7-fold site of Hf, with 7 O at 1.97 to 2.47 Å. One Lu lies on a 7-fold site of Hf, with 7 O at 2.15 to 2.39 Å. A 3-fold site of O is empty, 1.11 Å from the O, 2.33 Å from the Mg and 2.16 Å from the Lu. Its largest moments, in μB, are 0.45 on O and 0.42 on O.", "energy_eV": {"HSE06": 14796.962}, "of_which_Kumagai_Oba_correction_eV": 0, "nearest_atoms": ["O -0.26 0.23 0.59", "Mg -1.40 -1.65 0.13", "Lu 1.75 1.25 -0.20", "O -0.22 -0.26 1.80", "O -1.98 -2.90 -1.27", "O 0.47 -2.39 0.52", "O -2.38 -2.94 1.40", "O 0.43 2.79 0.51", "O 3.27 2.41 -1.27", "O 2.39 -0.30 1.22", "O 0.82 1.84 -2.11", "O -2.21 -0.28 -1.42", "O 2.81 2.32 1.44", "O 2.77 -0.34 -1.47", "Hf -0.91 0.88 -2.55", "O -2.80 -0.23 1.29", "O 0.32 -0.68 -3.06", "Hf -1.83 0.90 2.85", "O -1.88 2.35 -1.22"], "next_state_found": {"method": "HSE06", "higher_by_eV": {"HSE06": 0.07}, "net_spin_μB": 1, "structure": "One Mg lies 0.34 Å from a 7-fold site of Hf, with 7 O at 1.97 to 2.50 Å. One Lu lies on a 7-fold site of Hf, with 7 O at 2.13 to 2.36 Å. Those two atoms are 3.48 Å apart. Of the host's other atoms, these have drawn together: O–O from 2.79 to 1.31 Å. Of the host's other atoms, these have drawn apart: Hf–O from 2.14 to 3.03 Å. Its largest moments, in μB, are 0.44 on O and 0.41 on O."}}, {"method": "HSE06", "charge": -1, "stable_for_fermi_levels_eV": [1.03, 1.63], "net_spin_μB": 0, "structure": "One O lies between the sites, with 1 O at 1.45 Å, 1 Mg at 2.09 Å, 1 Lu at 2.39 Å and 1 Hf at 2.50 Å. One Mg lies on a 7-fold site of Hf, with 7 O at 2.05 to 2.34 Å. One Lu lies on a 7-fold site of Hf, with 7 O at 2.13 to 2.39 Å. A 3-fold site of O is empty, 1.29 Å from the O, 2.25 Å from the Mg and 2.04 Å from the Lu.", "energy_eV": {"HSE06": 14797.987}, "of_which_Kumagai_Oba_correction_eV": 0.298, "nearest_atoms": ["O -0.33 0.21 0.67", "Mg -1.28 -1.58 0.14", "Lu 1.66 1.20 -0.21", "O -0.33 -0.57 1.90", "O -1.92 -2.86 -1.33", "O 0.56 -2.43 0.41", "O -2.35 -2.93 1.34", "O 0.50 2.88 0.40", "O 2.42 -0.32 1.17", "O 0.84 1.82 -2.17", "O 2.83 2.30 1.37", "O 3.26 2.37 -1.32", "Hf -0.88 0.88 -2.63", "O -2.22 -0.26 -1.53", "O 2.78 -0.36 -1.52", "O -2.87 -0.21 1.17", "Hf -1.69 0.86 2.66", "O 0.35 -0.70 -3.14", "O -1.84 2.36 -1.30", "O 0.05 1.92 3.00", "O -2.32 2.34 1.30"], "next_state_found": {"method": "HSE06", "higher_by_eV": {"HSE06": 0.05}, "net_spin_μB": 0, "structure": "One Lu lies on a 7-fold site of Hf, with 7 O at 2.15 to 2.94 Å. One Mg lies on a 7-fold site of Hf, with 7 O at 2.03 to 2.30 Å. Those two atoms are 3.60 Å apart. Of the host's other atoms, these have drawn together: O–O from 2.79 to 1.46 Å."}}, {"method": "HSE06", "charge": -2, "stable_for_fermi_levels_eV": null, "net_spin_μB": 1, "structure": "One Mg lies on a 7-fold site of Hf, with 6 O at 2.00 to 2.25 Å. One Lu lies on a 7-fold site of Hf, with 7 O at 2.13 to 2.30 Å. Those two atoms are 4.08 Å apart. Its largest moments, in μB, are 0.88 on O.", "energy_eV": {"HSE06": 14799.839}, "of_which_Kumagai_Oba_correction_eV": 0.782}, {"method": "HSE06", "charge": -3, "stable_for_fermi_levels_eV": [1.63, 5.69], "net_spin_μB": 0, "structure": "One Lu lies on a 7-fold site of Hf, with 7 O at 2.14 to 2.35 Å. One Mg lies on a 7-fold site of Hf, with 7 O at 2.02 to 2.55 Å. Those two atoms are 3.95 Å apart.", "energy_eV": {"HSE06": 14801.239}, "of_which_Kumagai_Oba_correction_eV": 1.462, "nearest_atoms": ["Lu 0.18 -1.45 -1.33", "Mg -0.18 1.45 1.33", "O 1.53 0.41 1.58", "O 0.91 3.03 0.53", "O -0.98 0.13 -0.14", "O 2.03 -0.42 -1.04", "O 0.52 2.17 3.23", "O 1.38 -3.09 -2.09", "O -0.50 0.03 -2.83", "O 0.97 -2.19 0.62", "O -1.44 -2.67 -0.31", "O -1.85 2.64 2.28", "O -1.37 -0.09 2.50", "O -0.99 -2.58 -3.03", "O -1.49 2.68 -0.48"], "next_state_found": {"method": "HSE06", "higher_by_eV": {"HSE06": 0.08}, "net_spin_μB": 0, "structure": "One Lu lies on a 7-fold site of Hf, with 7 O at 2.11 to 2.39 Å. One Mg lies on a 7-fold site of Hf, with 6 O at 2.01 to 2.28 Å. Those two atoms are 3.82 Å apart."}}], "search": {"charges_tried": [-5, -4, -3, -2, -1, 0, 1, 2], "r2SCAN_relaxations_in_the_small_cell": 565, "r2SCAN_relaxations_in_the_main_cell": 47, "HSE06_relaxations": 52}, "host_crystal": {"lattice": "relaxed in r²SCAN", "primitive_cell_Å": ["5.1140 0.0000 -0.0063", "0.0000 5.1815 0.0000", "-0.8642 0.0000 5.2243"], "atoms_Å": ["Hf 0.8923 0.2168 1.5230", "Hf 3.3574 4.9648 3.6950", "Hf 3.7896 2.8075 1.0828", "Hf 0.4602 2.3740 4.1351", "O -0.1845 3.8465 2.7241", "O 4.4343 1.3350 2.4938", "O 4.0022 1.2557 5.1060", "O 0.2476 3.9258 0.1120", "O 1.6318 0.8613 3.4243", "O 2.6180 4.3202 1.7937", "O 2.1859 3.4521 4.4058", "O 2.0639 1.7294 0.8121"], "static_permittivity_in_r2SCAN_xx_yy_zz": [19.8, 18.3, 15.0], "supercells": {"small": {"atoms": 96, "nearest_image_Å": 10.6}, "main": {"atoms": 144, "nearest_image_Å": 12.4, "matrix": [[-1, 2, -1], [1, 2, 1], [2, -1, -1]], "k_point": [0.23, -0.23, -0.208]}, "large": {"atoms": 288, "nearest_image_Å": 15.9}}}, "notes_on_the_results": {"notes_with_values_in_HSE06_unless_they_name_another_method": ["Lu_Hf–Mg_Hf(+2) has more bonds between the host's anions than at -3, so its further holes may be held by the rearranged host as much as by the defect.", "Lu_Hf–Mg_Hf(+1) has more bonds between the host's anions than at -3, so its further holes may be held by the rearranged host as much as by the defect.", "Lu_Hf–Mg_Hf(0) has more of the host's atoms off their sites than at -3, so its further carriers may be held by the rearranged host as much as by the defect.", "Lu_Hf–Mg_Hf(-1) has more of the host's atoms off their sites than at -3, so its further carriers may be held by the rearranged host as much as by the defect.", "Lu_Hf–Mg_Hf(+1) has a state in which atoms of the host have joined or left their sites to take the further holes, which isn't counted. It would lie under the less positive charges for a Fermi level below 1.17 eV. The state that is given lies 0.97 eV above it.", "Lu_Hf(+2) has a state in which atoms of the host have joined or left their sites to take the further holes, which isn't counted. It would lie under the less positive charges for a Fermi level below 0.54 eV.", "Mg_Hf(+2) has more bonds between the host's anions than at -2, so its further holes may be held by the rearranged host as much as by the defect.", "Mg_Hf(+1) has more bonds between the host's anions than at -2, so its further holes may be held by the rearranged host as much as by the defect.", "Mg_Hf(+1) has a state in which atoms of the host have joined or left their sites to take the further holes, which isn't counted. It would lie under the less positive charges for a Fermi level below 0.79 eV. The state that is given lies 0.19 eV above it.", "Mg_Hf(+2) has a state in which atoms of the host have joined or left their sites to take the further holes, which isn't counted. It would lie under the less positive charges for a Fermi level below 0.81 eV. The state that is given lies 0.86 eV above it.", "In HSE06 the host traps a hole by itself, 0.10 eV from the band's edge, so a further one that a defect holds no more than 0.05 eV deeper isn't counted."]}, "run_times": ["search of many r²SCAN relaxations, four at a time, in the small cell, 11 runs (96 atoms): 1,734 to 6,523 s each on 16 vCPUs (AMD EPYC).", "r²SCAN relaxation, in the main cell, 49 runs: 79 to 612 s each on 8 vCPUs (AMD EPYC, Intel Xeon).", "HSE06 band edges, in the primitive cell (12 atoms): 17 s on 32 vCPUs (AMD EPYC).", "r²SCAN band edges, in the primitive cell, 2 runs (12 atoms): 8 to 42 s each on 32 vCPUs (AMD EPYC).", "HSE06 relaxation, in the main cell, 53 runs: 7 to 42 s each on one H100.", "HSE06 relaxation, in the main cell, which ended unfinished: 52 s on one H100.", "r²SCAN relaxation, in the large cell: 94 s on 32 vCPUs (AMD EPYC).", "r²SCAN relaxation, in the large cell, 5 runs: 7 to 16 s each on one H100.", "PBE0 relaxation, in the main cell, 6 runs: 7 to 18 s each on one H100.", "PBE0 band edges, in the primitive cell (12 atoms): 15 s on 32 vCPUs (AMD EPYC)."]}